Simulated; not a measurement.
{"formula": "Pb3O(OH)2I2", "space_group": "C2/m", "property": "elastic stiffness", "method": {"name": "r²SCAN, from the stresses under strains of about 1% with the atoms relaxed, at 0 K", "program": "dft", "known_error": "In our tests of r²SCAN on semiconductors and insulators without moments, the bulk modulus was typically 6% from the measured one (167 crystals), and the shear modulus 4%, mostly too high (57)."}, "notes": ["The constants are the independent ones, in Voigt's notation, with x along a and y in the plane of a and b.", "The first three moduli are a polycrystal's, as Hill's means of Reuss's and Voigt's bounds, and they give the sound speeds and the Debye temperature. The hydrostatic bulk modulus is a single crystal's, in the limit of zero pressure. The minimum conductivity is Cahill's estimate of what vibrations alone would carry in the same solid fully disordered, at high temperature, and isn't the crystal's.", "An elastically stable crystal can still have unstable vibrations.", "The values leave out spin–orbit coupling.", "The remaining notes are on the crystal's structure and ground state.", "The gap in r²SCAN is typically 20 to 30% too narrow, by our tests.", "With spin–orbit coupling a gap in r²SCAN is usually too narrow, so it needn't be nearer the real one than the gap without."], "caution": "Some of these results are doubtful; see the notes after them.", "values": {"bulk_modulus_GPa": 15.9, "shear_modulus_GPa": 7.4, "young_modulus_GPa": 19.2, "poisson_ratio": 0.3, "elastically_stable": true, "elastic_constants_GPa": {"C11": 17.6, "C12": 12.4, "C13": 8.8, "C22": 58.5, "C23": 10.8, "C33": 24.4, "C44": 4.5, "C55": 5.8, "C66": 9.7, "C15": 3.4, "C25": 1.8, "C35": -0.1, "C46": -0.9}, "density_g_per_cm3": 6.32, "hydrostatic_bulk_modulus_GPa": 13.5, "bulk_modulus_bounds_GPa": [13.5, 18.3], "shear_modulus_bounds_GPa": [6.2, 8.6], "universal_anisotropy_index": 2.3, "bulk_over_shear_modulus": 2.15, "young_moduli_along_x_y_z_GPa": [11.4, 48.7, 19.0], "linear_compressibilities_along_x_y_z_per_TPa": [49.3, 3.59, 21.5], "longitudinal_sound_speed_km_per_s": 2.02, "transverse_sound_speed_km_per_s": 1.08, "mean_sound_speed_km_per_s": 1.21, "debye_temperature_K": 124, "minimum_lattice_thermal_conductivity_W_per_m_K": 0.28}, "structure": {"cell": {"a": 13.623, "b": 6.027, "c": 12.373, "beta": 106.72}, "sites": [["Pb", "4i", 0.0613, 0, 0.889], ["Pb", "4i", 0.2027, 0, 0.351], ["Pb", "4i", 0.3818, 0, 0.8866], ["O", "4g", 0, 0.2485, 0], ["O", "8j", 0.0717, 0.238, 0.2486], ["H", "8j", 0.0362, 0.3018, 0.2984], ["I", "4i", 0.1549, 0, 0.5942], ["I", "4i", 0.2879, 0, 0.1331]], "relaxed_in": "r²SCAN", "starting_structure": "a calculated one from the Open Quantum Materials Database"}, "ground_state": {"method": "r²SCAN", "program": "dft", "energy_above_hull_meV_per_atom": 15, "magnetic_order": "none"}, "notes_on_the_results": {"notes": ["The crystal is so anisotropic that its polycrystal's moduli are only a rough guide."]}, "run_times": {"this_property": ["r²SCAN relaxation in a fixed cell for the elastic constants, 9 runs (20 atoms, 50 k-points): from 8 s (1 step) to 43 s (7 steps) on 16 vCPUs (AMD EPYC), summing to 4.2 min."]}}